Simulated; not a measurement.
{"formula": "Rb3MnH5", "space_group": "I4/mcm", "property": "surface energy and band edges", "of": {"face": "(1 1 0)", "terminations": ["half a plane of Rb, with Rb2H2 at 0.77 Å beneath it as cut", "half a plane of Rb, with 2 H at 0.63 Å beneath it as cut"]}, "method": {"name": "r²SCAN on a slab", "program": "dft"}, "notes": ["The cut leaves half of one plane on each side, and a face that ends in a whole plane can have very different values.", "The cut breaks 23.7 Rb–H (2.90 to 3.31 Å) bonds per nm², for the two new faces together.", "The slab's two sides differ, so its energy and stress are their means, and any pair of numbers is in the order of the terminations.", "The slab is bare and stoichiometric. A learned potential (PET-OMat) chose its cut.", "The remaining notes are on the crystal's structure and ground state.", "r²SCAN can choose the wrong magnetic order, or give one to a crystal that really has none."], "caution": "Some of these results are doubtful; see the notes after them.", "structure": {"cell": {"a": 7.91, "c": 12.045}, "sites": [["Rb", "4a", 0, 0, 0.25], ["Rb", "8h", 0.1814, 0.6814, 0], ["Mn", "4b", 0, 0.5, 0.25], ["H", "4c", 0, 0, 0], ["H", "16l", 0.125, 0.625, 0.3393]], "relaxed_in": "r²SCAN", "starting_structure": "a calculated one from the Materials Project", "slab": {"atoms": 108, "thickness_A": 16.8, "surface_cell": {"a": 8.22, "b": 16.44, "gamma": 85.8}}}, "values": {"mean_surface_energy_J_per_m2": null, "ionisation_energy_eV": null, "electron_affinity_eV": null}, "ground_state": {"method": "r²SCAN", "program": "dft", "energy_above_hull_meV_per_atom": 0, "magnetic_order": "antiferromagnetic"}, "notes_on_the_results": {"notes": ["As cut, the slab has an electric field inside, from a polar cut or from charge that passes between its sides, and it wasn't relaxed. Another termination of this face needn't have one. Such a field tilts a slab's levels, and makes its energy depend on its thickness. So its figures are unreliable, and none is given as a value.", "The remaining notes are on the crystal's structure and ground state.", "Without a U, the gap in r²SCAN of a compound with moments on an open d shell can be several times too narrow."], "on_the_method": {"known_error": "None applies, since it gives no value."}}, "run_times": {"this_property": ["The learned potential PET-OMat, first guess at the structure, which DFT may not use (18 atoms): 9 s on 4 vCPUs (AMD EPYC).", "The learned potential PET-OMat, screening and relaxations of candidate slabs, 3 runs (at most 96 atoms): from 88 s (1 face) to 7.7 min (12 faces) on 16 vCPUs (AMD EPYC), summing to 12 min.", "r²SCAN relaxation in a fixed cell, 10 runs (spin-polarised, cell with vacuum): from 28 s (36 atoms, 4 k-points, 4 steps) to 2.8 min (108 atoms, 4 k-points, 4 steps) on 16 vCPUs, summing to 12 min.", "r²SCAN single point, 25 runs (spin-polarised): from 18 s (54 atoms, 2 k-points, cell with vacuum) to 19 min (108 atoms, 28 k-points, cell with vacuum) on 16 vCPUs, summing to 57 min.", "r²SCAN single point, 2 runs (18 atoms, spin-polarised): 26 s (36 k-points) and 31 s (45 k-points) on 4 vCPUs (Intel Xeon).", "r²SCAN single point with band energies, 5 runs (spin-polarised, cell with vacuum): from 61 s (54 atoms, 9 k-points, bands at 13 k-points) to 8.6 min (108 atoms, 6 k-points, bands at 17 k-points) on 16 vCPUs, summing to 18 min.", "r²SCAN single point with band energies (18 atoms, 3×3×3 k-mesh, bands at 1 k-point, spin-polarised): 15 s on 4 vCPUs (Intel Xeon).", "HSE06 single point, 6 runs (spin-polarised): from 26 s (18 atoms, 3×3×3 k-mesh) to 3.5 min (72 atoms, 2 k-points, cell with vacuum) on 16 vCPUs (Intel Xeon), summing to 9.8 min.", "Together these used 29 vCPU-hours.", "These runs were for 7 cuts of its faces together."]}}